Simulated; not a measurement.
{"material": "amorphous Si₉₄Al₆ oxynitride with 85% N", "family": "silicate glasses and oxynitrides", "design": {"base": "Si", "second": "Al", "second_percent": 6, "third": null, "third_percent": 0, "fourth": null, "fourth_percent": 0, "nitrogen": 85}, "nominal_atomic_percent": {"Al": 2.52, "N": 49.32, "O": 8.7, "Si": 39.46}, "method": "One cell of this glass, which learned potentials quenched from the melt and DFT then relaxed. One cell's values scatter about the glass's. Springs kept the hot anions from pairing. So fast a quench leaves more disorder than a real glass has, and the composition may really crystallise or unmix. VASP then calculated the cells in r²SCAN+rVV10 at one k-point, without spin. A cell counts as relaxed if no force is over 0.15 eV/Å. A learned potential proposes how the ions follow a strain or a field, and directions in which it slides are pinned. That can leave one cell's modulus a fifth too high. The moduli are Voigt's averages, an upper bound. Neighbours are counted within 1.32 times the cation's usual distance to its three nearest anions, and their means are over the cations. The mean bond length averages each kind of bond's median. The formation energy is from the elements' crystals and molecules, whose runs had their own cutoff and k-meshes, with no correction. The electrons' responses are plain r²SCAN's. The spectrum is of independent electrons on a finer mesh, with the empty bands raised by HSE06's shift. Tauc's line is fitted where α is 30,000 to 200,000 per cm, and no gap is given where it ends well below the cells' lowest transitions. The index is at 633 nm, from ε∞ in a finite field, with that spectrum's dispersion.", "check_against_measurements": {"summary": "Against measurements on dense films and bulk glasses of oxides and oxynitrides, this method's mean error, and its root-mean-square error in a change, were: density 1% low and 5% (45 cases); Young's modulus 18% low and 21% (29 cases); index 1% high and 3% (34 cases); dielectric constant κ 3% low and 37% (76 cases); Tauc gap 13% low and 23% (31 cases, and 1 with no value). Over amorphous materials of all sorts, they were 1% high and 2% for 50 bond lengths, and 1% high and 13% for 53 coordination numbers. No formation energy or thermal conductivity was compared.", "properties": {"density": {"bar": "met", "least_change_taken_as_resolved": "12%"}, "Young's modulus": {"bar": "missed, with an error in a change of 21% (23% among films), against a bar of 11% and 64% for predicting no change", "least_change_taken_as_resolved": "26%"}, "refractive index": {"bar": "missed, with an error in a change of 4.1% among films, against a bar of 3.5% and 19% for predicting no change", "least_change_taken_as_resolved": "7%"}, "dielectric constant κ": {"bar": "missed, with an error in a change of 37% (45% among films), against a bar of 15% and 90% for predicting no change", "least_change_taken_as_resolved": "57%"}, "Tauc gap": {"bar": "missed, with an error in a change of 23%, against a bar of 9% and 39% for predicting no change", "least_change_taken_as_resolved": "26%"}, "mean bond length": {"bar": "missed, with an error in a change of 2.7% among films, against a bar of 2% and 22% for predicting no change", "least_change_taken_as_resolved": "4%"}, "mean coordination number": {"bar": "missed, with an error in a change of 13% (15% among films), against a bar of 10% and 69% for predicting no change", "least_change_taken_as_resolved": "17%"}}}, "atoms_in_the_cell": {"Al": 2, "N": 48, "O": 9, "Si": 39}, "density_g_per_cm3": 2.858, "youngs_modulus_gpa": 217.781, "mean_coordination": 3.951, "mean_bond_length_angstrom": 1.733, "formation_energy_ev_per_atom": -1.331, "static_dielectric_constant": 6.994, "refractive_index": 1.923, "tauc_gap_ev": 4.909, "bulk_modulus_gpa": 141.741, "shear_modulus_gpa": 87.538, "electronic_dielectric_constant": 3.606, "hse06_gap_between_levels_at_gamma_ev": 4.474, "failures": [], "structure_from_the_learned_potential": {"cubic_cell_side_angstrom": 10.474, "positions_angstrom": {"Al": [[5.292, 1.143, 3.797], [0.709, 4.013, 0.659]], "N": [[10.005, 3.942, 2.141], [8.684, 1.616, 8.606], [7.825, 1.712, 0.521], [2.392, 10.424, 0.904], [9.199, 7.608, 5.254], [2.419, 3.885, 1.294], [3.069, 3.382, 9.104], [1.315, 2.846, 7.565], [6.812, 8.523, 6.406], [6.718, 7.715, 1.083], [1.359, 1.907, 3.101], [5.058, 4.711, 10.309], [4.173, 6.569, 1.087], [2.03, 1.029, 5.603], [0.218, 1.96, 0.502], [8.945, 4.796, 4.844], [2.368, 9.515, 3.71], [7.906, 10.308, 5.154], [7.33, 3.722, 2.723], [9.006, 7.314, 9.575], [5.891, 7.537, 3.418], [7.446, 3.391, 6.702], [4.83, 4.432, 7.309], [2.136, 5.541, 7.189], [6.053, 2.677, 8.869], [6.436, 0.828, 2.336], [3.977, 1.359, 7.497], [0.526, 4.914, 9.531], [8.66, 6.405, 2.78], [9.029, 1.422, 2.917], [10.111, 10.109, 10.112], [5.069, 0.564, 10.102], [5.677, 2.68, 4.751], [4.891, 10.446, 5.193], [8.678, 8.881, 2.908], [6.489, 0.373, 7.501], [7.422, 9.747, 9.901], [9.876, 2.208, 5.57], [4.396, 3.903, 2.623], [6.153, 7.216, 9.021], [4.744, 6.984, 6.385], [3.756, 1.27, 2.838], [4.439, 9.266, 1.622], [9.994, 6.038, 7.279], [9.048, 9.424, 7.64], [1.015, 8.202, 8.313], [5.757, 5.162, 4.756], [1.88, 0.496, 8.889]], "O": [[3.025, 9.415, 6.891], [10.425, 10.213, 4.291], [3.496, 8.908, 9.385], [0.771, 7.383, 3.305], [3.731, 6.393, 8.813], [1.471, 7.636, 5.72], [8.375, 4.444, 9.032], [7.427, 6.128, 6.851], [3.422, 6.967, 4.066]], "Si": [[3.221, 10.198, 2.406], [1.11, 0.481, 10.444], [0.855, 2.079, 6.206], [3.875, 9.91, 0.119], [8.755, 4.724, 3.038], [9.656, 7.597, 3.562], [8.831, 6.112, 6.008], [2.317, 9.344, 8.338], [7.389, 7.985, 10.007], [4.987, 6.702, 4.659], [8.452, 8.913, 6.093], [7.468, 7.644, 2.601], [6.348, 10.103, 5.959], [2.593, 1.946, 8.316], [5.794, 3.919, 3.561], [7.673, 3.058, 8.405], [4.762, 3.78, 8.937], [3.951, 4.782, 1.216], [2.971, 2.741, 2.502], [8.768, 3.353, 5.691], [2.059, 7.867, 4.217], [6.244, 7.212, 7.257], [5.858, 3.883, 5.996], [5.373, 1.164, 8.481], [10.374, 2.279, 2.329], [9.949, 8.726, 8.979], [1.407, 0.447, 4.104], [5.132, 7.743, 1.86], [6.579, 0.462, 0.588], [9.519, 5.665, 8.933], [8.873, 10.398, 3.743], [3.554, 0.319, 6.186], [9.251, 1.239, 10.203], [1.045, 6.885, 7.096], [4.9, 6.376, 9.939], [3.829, 5.85, 7.276], [1.708, 4.332, 8.391], [7.615, 2.072, 2.18], [7.922, 0.05, 8.36]]}}, "structure_relaxed_by_dft": {"cubic_cell_side_angstrom": 10.452, "positions_angstrom": {"Al": [[5.293, 1.144, 3.789], [0.707, 4.024, 0.66]], "N": [[9.982, 3.938, 2.131], [8.671, 1.617, 8.578], [7.813, 1.719, 0.512], [2.388, 10.412, 0.916], [9.178, 7.584, 5.228], [2.413, 3.889, 1.298], [3.063, 3.373, 9.087], [1.293, 2.827, 7.563], [6.796, 8.501, 6.386], [6.694, 7.697, 1.076], [1.364, 1.905, 3.094], [5.047, 4.704, 10.303], [4.153, 6.561, 1.095], [2.024, 1.026, 5.595], [0.228, 1.963, 0.497], [8.917, 4.779, 4.827], [2.366, 9.489, 3.716], [7.887, 10.277, 5.127], [7.313, 3.722, 2.71], [8.977, 7.301, 9.558], [5.884, 7.525, 3.414], [7.436, 3.389, 6.7], [4.833, 4.432, 7.304], [2.125, 5.51, 7.157], [6.042, 2.669, 8.861], [6.429, 0.822, 2.325], [3.966, 1.37, 7.464], [0.519, 4.908, 9.512], [8.64, 6.394, 2.755], [9.013, 1.425, 2.902], [10.095, 10.093, 10.093], [5.056, 0.56, 10.069], [5.707, 2.669, 4.749], [4.879, 10.414, 5.165], [8.668, 8.868, 2.88], [6.476, 0.376, 7.476], [7.41, 9.735, 9.882], [9.855, 2.197, 5.542], [4.387, 3.882, 2.62], [6.127, 7.209, 9.003], [4.719, 6.974, 6.372], [3.745, 1.272, 2.862], [4.425, 9.253, 1.624], [9.965, 6.021, 7.266], [9.036, 9.395, 7.622], [1.017, 8.173, 8.302], [5.727, 5.152, 4.748], [1.89, 0.48, 8.877]], "O": [[3.04, 9.387, 6.885], [10.401, 10.19, 4.279], [3.493, 8.867, 9.387], [0.775, 7.354, 3.287], [3.705, 6.365, 8.8], [1.47, 7.615, 5.708], [8.346, 4.44, 9.032], [7.407, 6.115, 6.836], [3.418, 6.947, 4.04]], "Si": [[3.216, 10.18, 2.415], [1.113, 0.48, 10.427], [0.846, 2.071, 6.199], [3.863, 9.897, 0.121], [8.737, 4.716, 3.029], [9.639, 7.581, 3.542], [8.812, 6.093, 5.992], [2.322, 9.307, 8.328], [7.365, 7.972, 9.983], [4.978, 6.698, 4.655], [8.442, 8.887, 6.073], [7.453, 7.634, 2.585], [6.334, 10.078, 5.938], [2.587, 1.935, 8.302], [5.785, 3.912, 3.558], [7.656, 3.053, 8.398], [4.757, 3.776, 8.928], [3.94, 4.784, 1.227], [2.955, 2.732, 2.498], [8.736, 3.333, 5.668], [2.055, 7.844, 4.208], [6.221, 7.197, 7.241], [5.855, 3.882, 5.996], [5.356, 1.165, 8.449], [10.358, 2.279, 2.321], [9.931, 8.705, 8.964], [1.402, 0.446, 4.1], [5.112, 7.733, 1.865], [6.564, 0.469, 0.571], [9.491, 5.658, 8.92], [8.851, 10.38, 3.721], [3.547, 0.313, 6.165], [9.24, 1.249, 10.172], [1.038, 6.86, 7.083], [4.879, 6.368, 9.923], [3.812, 5.833, 7.258], [1.697, 4.318, 8.375], [7.601, 2.075, 2.167], [7.91, 0.05, 8.329]]}}, "run_times": ["melt and quench on the learned potential PET-MAD-S 1.6 (with VASP's single points, to correct its pressure), 6 runs (98 to 100 atoms): 5,587 to 10,502 s each on 4 vCPUs (AMD EPYC).", "r²SCAN+rVV10 relaxation in VASP, 6 runs (98 to 100 atoms): 209 to 350 s each on 16 vCPUs (AMD EPYC, Intel Xeon).", "r²SCAN response to a field in VASP, 4 runs (98 to 100 atoms): 645 to 2,766 s each on 16 vCPUs (AMD EPYC).", "r²SCAN+rVV10 force constants in VASP, 4 runs (98 to 100 atoms): 328 to 964 s each on 16 vCPUs (AMD EPYC, Intel Xeon).", "r²SCAN+rVV10 elastic constants in VASP, 6 runs (98 to 100 atoms): 471 to 911 s each on 16 vCPUs (AMD EPYC, Intel Xeon).", "HSE06 levels in VASP, 4 runs (98 to 100 atoms): 92 to 272 s each on 16 vCPUs (AMD EPYC, Intel Xeon).", "r²SCAN optical spectrum in VASP, 4 runs (98 to 100 atoms): 305 to 511 s each on 16 vCPUs (AMD EPYC, Intel Xeon)."]}